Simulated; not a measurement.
{"molecule": "PtBr", "what": "The cross section and rate for the ionisation of platinum monobromide by electrons, with its polarisability, in the gas", "formula": "BrPt", "about": "Each species is calculated as one molecule in vacuum, in its lowest form found. Molecules are chosen to fill series, and some have never been made.", "series": ["The ions of MBr, in the gas", "The ions of PtX, in the gas", "The ions of PtBrₙ, in the gas", "The ions of PtBr(CO)ₙ, in the gas"], "method": {"structure": "The lowest form found of the neutral, a doublet, from starts that the learned potential OrbMol-v2 proposed. It was relaxed in ωB97X-D3(BJ), in PySCF.", "cross_section": "The binary-encounter-Bethe (BEB) model of Kim and Rudd (Phys. Rev. A 50, 3954), a formula with no fitted constant, on the binding and kinetic energies of Hartree–Fock orbitals from PySCF 2.15.1. Those are in def2-TZVP. The level with the largest share (93%) of the orbital that ωB97X-D3(BJ)'s ion lacks is moved to ωB97M-V's vertical ionisation energy, as is any that lies above that, and the others keep Hartree–Fock's energies, which are often too deep. The rates depend strongly on those levels, so they're rougher than the peak. It's the total over all the ions that a collision gives, but leaves out excitation followed by autoionisation. Orbitals of like energies are listed together. Atoms beyond Ne have that basis uncontracted, and SBKJC core potentials, after Huo and Kim (Chem. Phys. Lett. 319, 576). Ionisation from those cores is left out.", "on_G₀W₀'s_levels": "The same sum, on ωB97X-D3(BJ)'s orbitals in that basis, with their binding energies from PySCF's G₀W₀ (density-fitted, by analytic continuation), and with no level moved. Each estimates a band of the photoelectron spectrum, without spin–orbit coupling, though beyond about 20 eV a real band often breaks up into satellites. Levels that DFT puts deeper than 40 eV only keep DFT's energies, and are marked so. A level's make-up is Löwdin's, in the free atoms' orbitals. Each spin has levels of its own, which only roughly stand for the ion's multiplets.", "dipole_and_polarisability": "ωB97M-V without its VV10 term, in PySCF, with all electrons in x2c-TZVPPall and diffuse functions. The polarisability is the electronic part alone, from the dipole in small static fields."}, "checks_against_measurements": ["On 1 measured peak cross section of a transition metal's compound, BEB on Hartree–Fock's levels is off by 0.30 Å² (2.0%), but that is too few to judge. BEB on G₀W₀'s levels is off by 9.7%.", "The rates, and the cross sections away from the peak, aren't checked.", "On 23 measured first photoelectron bands of transition metals' compounds (mostly closed shells), G₀W₀ is off by a mean of 0.25 eV (2.6%) and at most 0.7 eV, which passes the limit of 5% that was set beforehand. Their deeper levels aren't checked.", "On 16 measured polarisabilities (of hydrides, halides, three metallocenes and OsO4), ωB97M-V is off by a mean of 0.31 Å³ (3.6%), which passes the limit of 6% that was set beforehand, as do its trends. It had no case like this one, so this counts as unchecked."], "vertical_ionisation_energy_eV": {"ωB97M-V": 9.32, "PBE0-D3(BJ)": 9.23, "r²SCAN-D4": 9.09, "B2GP-PLYP-D3(BJ)": 9.33, "CCSD(T)": 9.29}, "Hartree–Fock_orbitals_[binding_eV,kinetic_eV,electrons]": [[9.8, 28.9, 4, "moved to the ionisation energy"], [10.4, 29.0, 1], [11.1, 62.6, 2], [12.2, 62.5, 2], [12.4, 22.4, 1], [13.0, 50.8, 2], [13.3, 52.9, 2], [14.3, 48.7, 1], [26.7, 14.0, 2], [69.9, 63.8, 3], [71.1, 63.3, 2], [72.5, 63.8, 1], [120.5, 48.7, 2]], "BEB_cross_section_Å²": {"10 eV": 0.226, "12 eV": 1.07, "15 eV": 2.85, "20 eV": 5.47, "30 eV": 8.49, "50 eV": 10.6, "70 eV": 10.8, "100 eV": 10.3, "200 eV": 8.07, "500 eV": 4.71, "1000 eV": 2.85}, "its_peak": {"eV": 65, "Å²": 10.8}, "BEB_rate_coefficient_for_Maxwellian_electrons_m³_per_s": {"kT = 2 eV": {"value": 5.3e-16, "with_the_methods'_highest_and_lowest_ionisation_energies": [5.2e-16, 5.9e-16]}, "kT = 3 eV": {"value": 3.7e-15, "with_the_methods'_highest_and_lowest_ionisation_energies": [3.7e-15, 4e-15]}, "kT = 5 eV": {"value": 2.1e-14, "with_the_methods'_highest_and_lowest_ionisation_energies": [2e-14, 2.2e-14]}, "kT = 10 eV": {"value": 9.1e-14, "with_the_methods'_highest_and_lowest_ionisation_energies": [9.1e-14, 9.3e-14]}}, "on_G₀W₀'s_levels": {"G₀W₀_levels_[binding_eV,kinetic_eV,electrons,make-up]": [[9.3, 37.2, 4, "64% Br 4p, 35% Pt 5d"], [9.6, 61.4, 2, "100% Pt 5d"], [10.0, 36.6, 1, "40% Pt 5d, 30% Pt 6s"], [10.4, 61.4, 2, "100% Pt 5d"], [11.6, 42.5, 4, "64% Pt 5d, 35% Br 4p"], [12.3, 26.3, 1, "69% Br 4p"], [12.9, 38.7, 1, "48% Pt 5d, 47% Br 4p"], [23.2, 14.3, 2, "92% Br 4s"], [62.7, 64.3, 5, "100% Pt 5p", "DFT's"], [64.0, 64.3, 1, "100% Pt 5p", "DFT's"], [108.7, 50.1, 2, "100% Pt 5s", "DFT's"]], "BEB_cross_section_Å²": {"10 eV": 0.246, "12 eV": 1.35, "15 eV": 3.49, "20 eV": 6.31, "30 eV": 9.6, "50 eV": 11.8, "70 eV": 12.1, "100 eV": 11.5, "200 eV": 8.96, "500 eV": 5.22, "1000 eV": 3.15}, "its_peak": {"eV": 66, "Å²": 12.1}, "BEB_rate_coefficient_for_Maxwellian_electrons_m³_per_s": {"kT = 2 eV": 6.4e-16, "kT = 3 eV": 4.4e-15, "kT = 5 eV": 2.4e-14, "kT = 10 eV": 1e-13}, "agreement": "Its first level, at 9.20 eV, is 2% below ωB97M-V's vertical ionisation energy without its spin–orbit shift. Its peak is 12% above that on Hartree–Fock's levels, and its rate at kT = 3 eV is 20% above theirs."}, "in_ωB97M-V": {"dipole_moment_D": 3.72, "mean_polarisability_Å³": 9.77}, "atoms_in_ωB97X-D3(BJ)_Å": "Pt 0.000 0.000 0.000; Br -2.309 0.055 -0.359", "notes_on_the_results": {"doubts": ["The spin–orbit shift, which is only rough for a transition metal's ions, is 0.12 eV for the vertical ionisation energy."]}, "run_times": ["ωB97X-D3(BJ) relaxations of a neutral species, with its vibrations, and its single points in four functionals and with spin–orbit coupling, and its ions at that structure, its Hartree–Fock orbitals and its dipole in small fields, in PySCF (2 atoms): 754 s on 4 vCPUs (AMD EPYC).", "ωB97X-D3(BJ) single points of a neutral and its cation, with the neutral's Hartree–Fock orbitals and G0W0 levels, in PySCF (2 atoms): 31 s on 4 vCPUs (Intel Xeon)."]}